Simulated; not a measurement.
{"formula": "Tl2AgCuCl5", "space_group": "Cmc2_1", "property": "magnetic ordering temperature, exchange couplings and magnons", "method": {"name": "r²SCAN linear response, with a classical Monte Carlo", "program": "The DFT code and UppASD 6.0.2"}, "notes": ["These values belong to the calculated collinear order, which may well not be the real one, and another order would have others.", "The spins are turned slightly, with all the electrons free to relax, and the energy is mapped on E = −Σ J e·e over pairs of unit vectors, so a positive J favours parallel spins.", "The response leaves out the U with which the crystal was relaxed.", "The Curie–Weiss temperature is much rougher than an ordering temperature, and can have the wrong sign where couplings compete.", "A coupling's neighbours are the number of such pairs that an atom of its first site has, on average.", "The values leave out spin–orbit coupling.", "The remaining notes are on the crystal's structure and ground state.", "r²SCAN+U+rVV10 can choose the wrong magnetic order, or give one to a crystal that really has none."], "caution": "Some of these results are doubtful; see the notes after them.", "values": {"neel_temperature_K": 15, "mean_field_temperature_K": 136, "curie_weiss_temperature_K": 133, "model_keeps_the_order": true, "magnon_bandwidth_meV": 249, "fastest_magnon_speed_km_per_s": 6.7, "mean_spins_with_what_they_induce_μB": {"Cu": 0.61}, "chief_couplings": [{"pair": "Cu–Cu", "distance_Å": 3.99, "neighbours": 2, "spins": "parallel", "J_meV": 18.7}, {"pair": "Cu–Cu", "distance_Å": 6.42, "neighbours": 2, "spins": "opposed", "J_meV": -0.5}, {"pair": "Cu–Cu", "distance_Å": 7.98, "neighbours": 2, "spins": "parallel", "J_meV": -1.4}, {"pair": "Cu–Cu", "distance_Å": 9.23, "neighbours": 4, "spins": "parallel", "J_meV": 0.05}]}, "structure": {"cell": {"a": 3.991, "b": 18.026, "c": 12.272}, "sites": [["Tl", "4a", 0, 0.118, 0], ["Tl", "4a", 0, 0.1333, 0.3732], ["Ag", "4a", 0, 0.209, 0.6718], ["Cu", "4a", 0, 0.4476, 0.2483], ["Cl", "4a", 0, 0.0396, 0.6655], ["Cl", "4a", 0, 0.2944, 0.0319], ["Cl", "4a", 0, 0.3165, 0.3121], ["Cl", "4a", 0, 0.3576, 0.6841], ["Cl", "4a", 0, 0.5051, 0.4129]], "relaxed_in": "r²SCAN+U+rVV10 (U = 3 eV on Cu)", "starting_structure": "a calculated one from the Alexandria database"}, "ground_state": {"method": "r²SCAN+U+rVV10", "program": "dft", "energy_above_hull_meV_per_atom": 45, "magnetic_order": "antiferromagnetic", "kind_of_order_is_decided_in_this_method": false}, "notes_on_the_results": {"notes": ["An oxide or a halide without a gap is often a false metal, whose couplings can be far from the real crystal's.", "In this calculation it is a metal.", "All of one atom's couplings add up to: Cu +35.1 meV. In such a sum each counts as positive where it favours this order. The model fades them out between 12 and 24 Å, and each sum is of the faded ones, though the chief couplings are given whole. In the model, parallel spins lie 0.38 meV per spin above this order, with the structure held.", "Cooled in UppASD, the model ends in another collinear order, 0.02 meV per spin below this order. That gain is only 0.1% of the cooled state's energy. In that state the Cu–Cu pairs at 9.23 Å that are parallel in this order have a mean cosine of −0.99, and the Cu–Cu pairs at 9.61 Å that are opposed in this order have a mean cosine of +0.99. It differs only in how its layers are stacked, so it counts as the same.", "In one direction its order has next to no stiffness, since its layers or chains are hardly coupled or since couplings cancel, and a lone layer or chain of such spins never quite orders. So the Monte Carlo's figure is only an estimate: the temperature at which the order spreads across the finite sample that was simulated, or across one of its layers. Whether and where the real crystal orders would depend on its anisotropy and on quantum fluctuations, which are left out.", "The magnons are from linear spin-wave theory without anisotropy. The long waves' speed in the slowest direction couldn't be settled. The higher magnons would be broadened by the electrons' spin flips. The model holds these small moments at a fixed size, so its magnons may be far off.", "The response is on a k-mesh of 270 points, with a smearing of 0.1 eV.", "Moments this small change their size as they turn, which the model leaves out, so the temperatures may be wrong by a factor of two or more.", "A metal's distant couplings converge slowly. In our test on 142 metals of up to 16 atoms, by the force theorem, a k-mesh 1.5 times as fine, with the couplings faded out by 36 Å, changed the mean-field temperature by a median 1%. It changed those stiffnesses and magnon speeds that we would give as values by a median 3%, and one in ten by over 14%, and it reversed the order's stability against small turns in 9 of the metals.", "The remaining notes are on the crystal's structure and ground state.", "The crystal's relaxation moved far from the starting structure.", "The magnetic order is undecided, since the lowest states are too close to rank with confidence.", "The crystal comes out as a metal with its U, which suits insulators: a U favours moments, and an order of charges or orbitals that would open a gap can be missed."]}, "run_times": {"this_property": ["r²SCAN single point (18 atoms, 40 k-points, spin-polarised, light settings): 29 s on 16 vCPUs (Intel Xeon).", "r²SCAN single point with exchange couplings (18 atoms, 270 k-points, spin-polarised): 14 min on 16 vCPUs (Intel Xeon).", "UppASD, classical Heisenberg Monte Carlo temperature scan with the model's ground state and spin waves (2 spins and 264 couplings per cell, supercells of some thousands of spins): 3.4 min on 2 vCPUs (Intel Xeon).", "UppASD, classical Heisenberg Monte Carlo temperature scan with the model's ground state and spin waves, repeated with runs 16 times as long (2 spins and 264 couplings per cell, supercells of some thousands of spins): 20 min on 4 vCPUs (AMD EPYC).", "Together these used 5.4 vCPU-hours."]}}